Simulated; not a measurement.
{"formula": "Sr3YB24", "space_group": "Pmmm", "property": "optical response and colour of a metal", "method": {"name": "r²SCAN", "program": "dft", "known_error": "In our tests on 21 metals, its reflectance near 633 nm missed the measured one by 4 percentage points in the median, but by 19 to 28 in copper, TiN and AuAl₂, and in an earlier test by 38 in VN."}, "notes": ["The spectrum is that of independent particles, without local fields or spin–orbit coupling. The free electrons' damping isn't calculated, but taken as 0.1 eV. The transitions between bands are smeared by 0.1 eV, and their lifetimes, which would smooth peaks and dips, are left out.", "A reflectance is a flat surface's at normal incidence, and the colour is that of its mirror reflection in daylight. They and ε are means over polarisations. The film is free-standing and has that mean ε, and the sunlight is AM1.5G. The sphere is far smaller than the wavelength, and a value for a range is a mean over photon energy.", "The lowest plasmon is taken as the first energy at which ε₁ rises through zero with an ε₂ under 2, or under 5 if that zero is sharp. The strongest peak of energy loss can lie far higher."], "values": {"unscreened_plasma_energy_of_free_electrons_eV": 2.92, "least_unscreened_plasma_energy_over_polarisations_eV": 1.58, "polarisation_of_plasmon_and_onset": "along a", "lowest_plasmon_eV": 1.16, "interband_onset_eV": 2.29, "width_of_clear_window_above_plasmon_eV": 1.13, "reflectance_percent": {"450 nm": 30, "550 nm": 25, "633 nm": 20, "650 nm": 19}, "permittivity_at_633_nm": {"ε1": 6.8, "ε2": 0.87}, "interband_ε2": {"0.5 eV": 9.0, "0.75 eV": 6.8, "1 eV": 5.4, "1.25 eV": 2.0, "1.5 eV": 0.97, "2 eV": 0.79, "3 eV": 5.2, "5 eV": 8.5}, "colour_CIELAB": {"L*": 56, "a*": -2, "b*": -8, "C*": 9}, "sunlight_absorbed_by_an_opaque_piece_percent": 69, "daylight_through_a_10_nm_film_percent": 75, "width_of_hyperbolic_range_eV": 0.17, "absorption_of_a_small_sphere_in_water_um2_per_um3": {"400 to 700 nm": 3.6, "700 to 1350 nm": 12}, "mean_interband_ε2_from_800_to_2500_nm": 5.2}, "structure": {"cell": {"a": 4.158, "b": 5.887, "c": 11.756}, "sites": [["Sr", "1a", 0, 0, 0], ["Sr", "2r", 0, 0.5, 0.2498], ["Y", "1c", 0, 0, 0.5], ["B", "2k", 0.2027, 0.5, 0], ["B", "2l", 0.2011, 0.5, 0.5], ["B", "4v", 0.5, 0.1489, 0.1775], ["B", "4v", 0.5, 0.1491, 0.3266], ["B", "4v", 0.5, 0.3511, 0.0748], ["B", "4v", 0.5, 0.3512, 0.4257], ["B", "4w", 0.2019, 0, 0.253]], "relaxed_in": "r²SCAN", "starting_structure": "a guess, made by putting other elements into another crystal's structure, and relaxing or resizing it with learned potentials"}, "ground_state": {"method": "r²SCAN", "program": "dft", "energy_above_hull_meV_per_atom": 0, "magnetic_order": "none"}, "notes_on_the_results": {"notes": ["The free electrons' plasma energy is 2.92 eV (3.4 along a, 3.4 along b and 1.6 along c). The plasmon is given for light polarised along a, where the crystal conducts best. With the transitions between bands, the lowest plasmon lies at 1.16 eV, where that polarisation's ε₁ rises through zero and ε₂, with the free electrons' part, is 0.82. By axis, the lowest plasmons are: 1.16 eV along a, 1.16 eV along b and none under 8 eV (a zero at 0.26 eV is too damped) along c.", "Up to 8 eV, the mean ε₂ of the transitions between bands has local peaks of 14 at 0.6 eV and 9.3 at 3.9 eV. For light polarised along a, the ε₂ of the transitions between bands first reaches 1 at 2.29 eV. It stays under 1 from the plasmon up to 2.29 eV, which is a clear window of 1.13 eV.", "Between 0.5 and 5 eV, a small sphere of it in water absorbs with its most prominent peak at 0.99 eV, where its cross-section for each volume is 46 μm² per μm³ and ε is −3.4 + 1.2i for the polarisation that absorbs most. The sphere's plasmon needs ε₁ near −3.5 and a small ε₂.", "From 0.33 eV to 0.50 eV the crystal is hyperbolic: ε₁ is negative for one polarisation and positive for another, and in both larger in size than ε₂. The loss matters least at 0.40 eV, where ε is −61 + 18i along a, −56 + 18i along b and 22 + 14i along c. Its lower end is set by the positive ε₁, and just beyond it ε is 11 + 12i along c. Its upper end is set by the positive ε₁, and just beyond it ε is 28 + 29i along c."]}, "run_times": {"this_property": ["r²SCAN single point with independent-particle optics (28 atoms, 216 k-points, 117 empty bands, k·p interpolation between the k-points): 9.3 min on 16 vCPUs (AMD EPYC)."]}}